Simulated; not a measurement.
{"formula": "Pb3(PO4)2", "space_group": "R-3m", "property": "Bader charges", "method": {"name": "r²SCAN+rVV10, with Bader's analysis of the density", "program": "our DFT code", "known_error": "In our tests on over 100 crystals, our DFT code's and VASP's mean charges of an element differed by 0.01 e in the median, and by about 0.3 e at most, in perchlorates, where our DFT code's match a calculation with all the electrons."}, "notes": ["A Bader charge is not an oxidation state: in a salt it's usually smaller, and in an alloy it also counts how the atoms share the space.", "Our own script averages the atoms' charges, and gives any maximum of the density on a bond between two like atoms of a non-metal or metalloid to those atoms.", "The values leave out spin–orbit coupling.", "The remaining notes are on the crystal's structure and ground state.", "The gap in r²SCAN+rVV10 is typically 20 to 30% too narrow, by our tests.", "With spin–orbit coupling a gap in r²SCAN+rVV10 is usually too narrow, so it needn't be nearer the real one than the gap without."], "caution": "The crystal's structure or ground state is in some doubt; see the notes after the results.", "structure": {"cell": {"a": 5.454, "c": 20.163}, "sites": [["Pb", "3a", 0, 0, 0], ["Pb", "6c", 0, 0, 0.2111], ["P", "6c", 0, 0, 0.4042], ["O", "6c", 0, 0, 0.3279], ["O", "18h", 0.1542, 0.8458, 0.5698]], "relaxed_in": "r²SCAN+rVV10", "starting_structure": "a calculated one from the Materials Project"}, "values": {"mean_charges_e": {"Pb": 1.53, "P": 3.85, "O": -1.54}, "mean_basin_volumes_Å3": {"Pb": 19.5, "P": 2.8, "O": 13.7}}, "ground_state": {"method": "r²SCAN+rVV10", "program": "our DFT code", "energy_above_hull_meV_per_atom": 5, "magnetic_order": "none"}, "notes_on_the_results": {"notes": ["The remaining notes are on the crystal's structure and ground state.", "The crystal lies 5 meV per atom above another structure of this formula, a measured one (COD 2102242) in space group C2/c."]}, "run_times": {"this_property": ["Our DFT code, r²SCAN+rVV10 single point with Bader charges (13 atoms, 245 k-points): 26 s on 4 vCPUs (AMD EPYC)."]}}